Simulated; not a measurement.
{"formula": "ZnAlAsS", "space_group": "R3m", "property": "point defect", "of": {"defect": "As vacancy"}, "method": {"name": "r²SCAN supercell at one k-point, searched from several starting structures in PBEsol, corrected for its size, and set against HSE06's band edges", "program": "VASP 6.6.1, with our DFT code for the band edges and the permittivity, and pydefect 0.10.1 for the correction", "known_error": "Seven anion vacancies' levels were 0.6 eV from measured ones on average; formation energies were 0.5 eV off for Schottky and Frenkel pairs, nearly all in halides, and a like calculation of neutral oxygen vacancies was 0.8 eV off."}, "notes": ["Charges from +3 to −3 were calculated, in a supercell of 48 atoms whose images lie 10.4 Å apart. There, at one mean-value k-point, away from Γ, VASP relaxed 19 defect structures with PBEsol, and then, with r²SCAN, the best at each charge that the defect held. A relaxation stops, often at its first step in the second functional, once it is predicted to gain under 4 meV more in the first or 8 meV in the second, and that gain is counted. One that runs out of steps may have up to 50 meV left. The size correction (after Kumagai and Oba) uses a static permittivity of 9.5 to 9.9 by axis.", "The remaining notes are on the crystal's structure and ground state.", "The gap in r²SCAN is typically 20 to 30% too narrow, by our tests."], "caution": "Some of these results are doubtful; see the notes after them.", "structure": {"cell": {"a": 3.932, "c": 19.068}, "sites": [["Zn", "3a", 0, 0, 0], ["Al", "3a", 0, 0, 0.4972], ["As", "3a", 0, 0, 0.8733], ["S", "3a", 0, 0, 0.3762]], "relaxed_in": "r²SCAN", "starting_structure": "a calculated one from the Alexandria database"}, "values": {"host_band_gap_eV": 2.27, "stable_charges": [3, 1, -1], "further_charges_may_be_stable": true, "transition_levels": [{"charges": "+3/+1", "above_valence_band_eV": 0.25, "below_conduction_band_eV": 2.02}, {"charges": "+1/-1", "above_valence_band_eV": 1.22, "below_conduction_band_eV": 1.05}], "formation_energy_with_fermi_level_at_valence_band_top_eV": {"+3": 1.57, "+2": 1.97, "+1": 2.07, "0": 3.3, "-1": 4.51, "-2": 6.88, "-3": 9.26}, "formation_energy_with_fermi_level_in_mid_gap_eV": 3.21, "growth_for_these_energies": {"favours_the_defect": "most", "chemical_potentials_from_elements_at_0_K_eV": {"As": -0.97}, "in_equilibrium_with": ["elemental Zn", "solid AlAs from the Materials Project", "solid ZnS from the Materials Project", "solid ZnAl₂S₄ from the Materials Project"]}, "opposite_growth": {"chemical_potentials_from_elements_at_0_K_eV": {"As": -0.02}, "in_equilibrium_with": ["solid AlAs from the Materials Project", "solid ZnS from the Materials Project", "solid ZnAl₂S₄ from the Materials Project", "solid ZnAs₂ from the Materials Project"], "adds_to_formation_energy_eV": 0.95}, "capture_of_a_carrier": {"charge_before": -1, "captures": "hole", "zero_phonon_line_eV": 1.21, "relaxation_energy_eV": 0.66, "mean_phonon_energy_meV": null, "huang_rhys_factor": null, "classical_barrier_to_nonradiative_capture_eV": null, "emission_peak_if_radiative_eV": 0.55, "emission_width_at_300_K_eV": 0.45}}, "ground_state": {"method": "r²SCAN", "program": "our DFT code", "energy_above_hull_meV_per_atom": 3, "magnetic_order": "none"}, "notes_on_the_results": {"notes": ["Aligned by the mean electrostatic potential, HSE06's valence-band top lies 0.27 eV below r²SCAN's, and its conduction-band bottom 0.19 eV above r²SCAN's, whose gap is 1.81 eV with the supercell's settings. Unless it is said below, a deep level stays put while those edges move, so its depth changes by that edge's shift.", "The level (+3/+1) takes more than one electron at once (negative U), and there the charge +2 lies 0.15 eV higher. The level (+1/−1) takes more than one electron at once, but there the charge 0 lies 0.01 eV higher, so near that a negative U isn't shown.", "At a charge of +3, its 3 nearest Al (at first 2.41 Å away) move about 0.55 Å outwards, and its nearest Zn (at first 2.42 Å away) moves about 0.65 Å outwards. At a charge of +1, its 3 nearest Al (at first 2.41 Å away) move about 0.25 Å inwards, and its nearest Zn (at first 2.42 Å away) moves about 0.65 Å outwards. At a charge of −1, one Zn atom nearby moves 1.1 Å, and then has 2 S at 2.50 Å and 1 Al at 2.55 Å.", "At a charge of −3 it or the atoms near it can rearrange, but the best such structure that was found misses being stable by 0.21 eV where it comes nearest: one Al atom nearby moves 1.0 Å towards the site, and then has 1 S at 2.59 Å, 2 Al at 2.62 Å, 1 Zn at 2.66 Å and 2 As at 2.70 Å.", "These energies put the crystal 3 meV per atom above its competing phases of other formulas, which is within the functional's error, so it is taken as level with them, which narrows the chemical potentials' range or fixes them.", "At a charge of −1 the defect can capture a hole from the valence-band top, which frees 1.21 eV. The atoms then rearrange, by 14.3 amu^½ Å in mass-weighted distance, and give 0.66 eV to phonons, so the emission peaks at 0.55 eV. Of that relaxation, 0.08 eV is the correction for the cell's size, mostly for the ions' polarisation beyond it. The motion and its forces are only those within the cell. An atom moves by 1.5 Å or more, so that distance is too long if a like site lies nearer. By the forces that set off that motion, the phonons' mean energy is 24 meV, and so the Huang–Rhys factor is 28. That makes the band 0.30 eV wide at half its height in the cold, and 0.45 eV at 300 K. The two states' parabolas cross 0.11 eV up, which is the classical barrier to capture without light. Any error in HSE06's gap passes into these energies. This capture is at the level (0/−1), 1.21 eV above the valence-band top and 1.06 eV below the conduction-band bottom. That isn't among the levels above, since the state at a charge of 0 misses being stable by 0.01 eV where it comes nearest. In that state, with one unpaired electron and 52% of the atoms' spin on two Al, its 3 nearest Al (at first 2.41 Å away) move by 0.3 to 0.6 Å inwards, and its nearest Zn (at first 2.42 Å away) moves about 0.65 Å outwards. One pair of parabolas doesn't describe so long a move, so the phonons' energy, the Huang–Rhys factor and the barrier can't be trusted. In our tests in GaN, this method's emission peaks were 0.15 to 0.9 eV too low.", "That near the valence-band top, and at so high a charge, (+3/+1) may not lie in the gap at all, given the error of the correction for the cell's size.", "With the Fermi level at the valence-band top, S on As's site and a distant vacancy of S together cost 1.7 eV less, so there this vacancy may turn into such a pair.", "The size correction reaches 2.1 eV, so the energy at a charge of −3 is less sure. The level (+3/+1) lies inside r²SCAN's own valence band, and would leave the gap if it moved with that edge to HSE06's. Only the nearest neighbours are listed, so longer bonds may be left out."]}, "run_times": {"this_property": ["Our DFT code, r²SCAN single point (4 atoms, 108 k-points): 5 s on 4 vCPUs (AMD EPYC).", "Our DFT code, HSE06 single point (4 atoms, 108 k-points): 8 s on 16 vCPUs (AMD EPYC).", "Our DFT code, r²SCAN single point with band energies (4 atoms, 256 k-points, bands at 4 k-points): 6 s on 4 vCPUs (AMD EPYC).", "Our DFT code, r²SCAN DFPT Γ-point phonons, permittivity and Born charges with their ground state (4 atoms, 196 k-points, further k-points of its own for the field's response): 27 s on 4 vCPUs (AMD EPYC).", "pydefect, finite-size charge corrections, 23 runs: 2 to 3 s each on 4 vCPUs, summing to 59 s.", "Its runs, timed or not, include those on the perfect crystal, and any on an element, but not those behind its hull of competing phases."]}}